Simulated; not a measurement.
{"formula": "HfNiCuSi2", "space_group": "I-4m2", "property": "surface energy and work function", "of": {"face": "(1 0 3)", "terminations": ["Ni, with Si at 0.24 Å beneath it as cut", "Cu, with Si at 0.24 Å beneath it as cut"]}, "method": {"name": "r²SCAN on a slab", "program": "dft", "known_error": "In our r²SCAN tests, work functions were 0.2 eV too low on average and up to 0.7 (37 faces of 16 crystals), and five elements' mean surface energies within 21% of measurement; compounds' are untested."}, "notes": ["The slab has no spin, so any moment that Ni would take up at the face is left out.", "The surface stress is rough: in our test on one face of a metal, it went from 0.8 to 1.9 N/m with the mesh and the thickness.", "The cut breaks 14.5 Hf–Si (2.86 Å), 10.9 Hf–Cu (3.10 Å), 10.9 Hf–Ni (3.10 Å), 7.2 Ni–Cu (2.62 Å), 3.6 Cu–Si (2.29 Å), 3.6 Hf–Hf (3.71 Å), 3.6 Ni–Si (2.29 Å) and 3.6 Si–Si (2.29 Å) bonds per nm², for the two new faces together.", "The slab's two sides differ, so its energy and stress are their means, and any pair of numbers is in the order of the terminations.", "The slab is bare and stoichiometric. A learned potential (PET-OMat) chose its cut and starting positions, from which r²SCAN relaxed it, with its middle held. A reconstruction may have been missed, and no other thickness was tried.", "The values leave out spin–orbit coupling."], "structure": {"cell": {"a": 3.706, "c": 9.927}, "sites": [["Hf", "2a", 0, 0, 0], ["Ni", "2c", 0, 0.5, 0.25], ["Cu", "2d", 0, 0.5, 0.75], ["Si", "4e", 0, 0, 0.3848]], "relaxed_in": "r²SCAN", "starting_structure": "a guess, made by putting other elements into another crystal's structure, and relaxing or resizing it with learned potentials", "slab": {"atoms": 30, "thickness_A": 14.8, "surface_cell": {"a": 3.71, "b": 7.68, "gamma": 104.0}}}, "values": {"mean_surface_energy_J_per_m2": 1.7, "work_function_eV": [4.46, 4.36], "mean_tensile_surface_stress_averaged_over_directions_N_per_m": 1.4, "outer_atoms_move_out_from_slab_middle_A": [{"Ni": -0.3}, {"Cu": -0.21}]}, "ground_state": {"method": "r²SCAN", "program": "dft", "energy_above_hull_meV_per_atom": 0, "magnetic_order": "none"}, "run_times": {"this_property": ["The learned potential PET-OMat, first guess at the structure, which DFT may not use (5 atoms): 6 s on 4 vCPUs (Intel Xeon).", "The learned potential PET-OMat, screening and relaxations of candidate slabs, 3 runs (at most 112 atoms): from 26 s (1 face) to 2.1 min (12 faces) on 16 vCPUs (Intel Xeon), summing to 3.1 min.", "r²SCAN relaxation in a fixed cell, 6 runs (cell with vacuum): from 26 s (15 atoms, 100 k-points, 4 steps) to 4.1 min (50 atoms, 40 k-points, 5 steps) on 16 vCPUs, summing to 8.2 min.", "r²SCAN single point, 8 runs: from 29 s (15 atoms, 225 k-points, cell with vacuum) to 2.5 min (50 atoms, 90 k-points, cell with vacuum) on 16 vCPUs (AMD EPYC), summing to 8.4 min.", "r²SCAN single point, 3 runs (5 atoms): from 50 s (3,150 k-points) to 1.7 min (3,240 k-points) on 4 vCPUs (AMD EPYC), summing to 3.9 min.", "Together these used 5.5 vCPU-hours.", "These runs were for 6 cuts of its faces together."]}}